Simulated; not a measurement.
{"formula": "AgScCr2O7", "space_group": "C2", "property": "band gap", "method": {"name": "HSE06, without phonons or spin–orbit coupling", "program": "dft", "known_error": "In our tests on 44 magnetic insulators of 3d metals, HSE06 missed the measured gap, mostly an edge of absorption, by 0.7 eV on average, and was usually too wide."}, "notes": ["The least direct gap is taken within one spin.", "HSE06's band edges were sought on its k-mesh, at points where the ground state's bands lie at or near their edges, and where its own levels pointed to a narrower gap. So a place that symmetry doesn't fix is usually taken from those bands, and is only rough.", "HSE06 can hold up moments and open a false gap in a compound that is really a metal, as many with one d electron or a mixed valence are.", "Coordinates of k are in the reciprocal axes of the conventional cell.", "The remaining notes are on the crystal's structure and ground state.", "r²SCAN+U can choose the wrong magnetic order, or give one to a crystal that really has none."], "caution": "The crystal's structure or ground state is in some doubt; see the notes after the results.", "structure": {"cell": {"a": 7.08, "b": 8.684, "c": 4.919, "beta": 102.07}, "sites": [["Ag", "2a", 0, 0, 0], ["Sc", "2a", 0, 0.6125, 0], ["Cr", "4c", 0.212, 0.2785, 0.4159], ["O", "2b", 0, 0.2071, 0.5], ["O", "4c", 0.1219, 0.7871, 0.2852], ["O", "4c", 0.1645, 0.444, 0.2475], ["O", "4c", 0.2307, 0.6395, 0.8001]], "relaxed_in": "r²SCAN+U (U = 1 eV on Cr)", "starting_structure": "a calculated one from the Open Quantum Materials Database"}, "values": {"band_gap_eV": 1.48, "gap_type": "indirect", "valence_top_at": "near k = (0, 0.81, 0.49)", "conduction_bottom_at": "Γ", "least_direct_gap_eV": 1.55, "least_direct_gap_at": "Γ", "sizes_of_the_largest_moments_within_atomic_spheres_μB": {"Cr": 0.81}}, "ground_state": {"method": "r²SCAN+U", "program": "dft", "energy_above_hull_meV_per_atom": 79, "band_gap_eV": 0.0, "magnetic_order": "ferromagnetic"}, "notes_on_the_results": {"notes": ["Both edges belong to the majority spin.", "The structure was relaxed as a metal's, since r²SCAN+U leaves it no gap.", "The remaining notes are on the crystal's structure and ground state.", "The crystal comes out as a metal with its U, which suits insulators: a U favours moments, and an order of charges or orbitals that would open a gap can be missed."]}, "run_times": {"this_property": ["HSE06 single point with band energies, 2 runs (11 atoms, 135 k-points, spin-polarised): 79 s (bands at 5 k-points) and 80 s (bands at 10 k-points) on 16 vCPUs (AMD EPYC)."]}}